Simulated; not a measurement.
{"formula": "La4Zn3O9", "space_group": "Pnma", "property": "relaxed structure and formation energy", "method": {"name": "r²SCAN", "program": "dft", "known_error": "On oxides and halides in our tests, it missed measured formation enthalpies by 0.07 eV per atom and volumes by 1% on average. Its competing phases and elements may have used any of our builds. Put on one zero, their energies agreed within 0.13 meV per atom in nine of ten, but about one magnetic run in fifty ended in another state."}, "notes": ["A learned potential took the relaxation's first steps, and DFT finished it. No distortion of lower symmetry was looked for, except any that an order of spins or orbitals brings, so the crystal may be unstable against one.", "The hull is built from a list of measured and predicted phases of these elements, in the same method. Most of those were relaxed by a learned potential and then loosely by DFT, which in a few left the potential's cell as it was.", "A label such as La1 counts that element's sites, in the structure's order.", "The formation energy is relative to double hcp La, hcp Zn and O₂ molecules.", "Our list of phases has no other structure of this formula, so none was compared.", "The relaxed crystal is itself among the listed phases, one from the Materials Project.", "The gap of an oxide of Zn, Cd, In or tetravalent Sn in r²SCAN is often half the real one."], "values": {"formation_energy_eV_per_atom": -2.86, "energy_above_hull_meV_per_atom": 55, "cohesive_energy_eV_per_atom": 5.72, "band_gap_eV": 2.27, "gap_is_direct": true, "least_direct_gap_eV": 2.27, "density_g_per_cm3": 6.68, "volume_Å3_per_atom": 13.91, "magnetic_order": "none", "dimensions_of_bonding": 3, "is_polar": false, "nearest_neighbours_Å": {"Zn–O": 1.92, "La–O": 2.32}, "neighbours": {"La1 and La2": "8 O at 2.32 to 3.12 Å [1 more O at 3.37 to 3.44 Å]", "Zn1": "4 O (2 at 1.92, 1 at 2.02 and 1 at 2.03 Å) [ZnO₄ tetrahedron, angles 102 to 125°]", "Zn2": "6 O (4 at 1.99 to 2.01 and 2 at 2.30 to 2.32 Å) [ZnO₆ octahedron, uneven bonds, angles 84 to 94°]", "O1": "2 Zn at 2.02 and 2.03 Å (122° apart) and 2 La at 2.40 Å", "O2 and O3": "2 Zn at 1.99 to 2.01 Å (164 to 167° apart) and 4 La at 2.50 to 2.86 Å", "O4": "2 Zn at 1.92 and 2.32 Å and 3 La (1 at 2.37, 1 at 2.52 and 1 at 3.12 Å)", "O5": "1 Zn at 2.30 Å and 4 La (2 at 2.32 to 2.43 and 2 at 2.75 to 2.90 Å)"}, "shortest_distances_of_other_pairs_Å": {"La–Zn": 3.21, "La–La": 3.5, "Zn–Zn": 3.53}, "lowest_mixture_of_other_formulas": [{"formula": "La2O3", "space_group": "P-3m1", "share_of_atoms": 0.625, "formation_energy_eV_per_atom": -3.683, "structure_is_from": "the Materials Project"}, {"formula": "ZnO", "space_group": "P6_3mc", "share_of_atoms": 0.375, "formation_energy_eV_per_atom": -1.636, "structure_is_from": "the Materials Project"}], "energy_above_that_mixture_meV_per_atom": 55}, "structure": {"cell": {"a": 5.508, "b": 28.379, "c": 5.695}, "sites": [["La", "8d", 0.2329, 0.1729, 0.0165], ["La", "8d", 0.2552, 0.0497, 0.9864], ["Zn", "4c", 0.2088, 0.25, 0.5556], ["Zn", "8d", 0.2476, 0.1101, 0.501], ["O", "4c", 0.3462, 0.25, 0.884], ["O", "8d", 0.0165, 0.6192, 0.2655], ["O", "8d", -0.0059, 0.6026, 0.7594], ["O", "8d", 0.2119, 0.6898, 0.9209], ["O", "8d", 0.2586, 0.5303, 0.0702]], "relaxed_in": "r²SCAN", "before_relaxation": {"source": "a calculated one from the Materials Project", "space_group": "Pnma", "cell": {"a": 5.566, "b": 28.423, "c": 5.79}, "sites": [["La", "8d", 0.2413, 0.1723, 0.02], ["La", "8d", 0.2437, 0.0495, 0.9831], ["Zn", "4c", 0.2044, 0.25, 0.5575], ["Zn", "8d", 0.248, 0.1102, 0.501], ["O", "4c", 0.332, 0.25, 0.8874], ["O", "8d", 0.0002, 0.62, 0.2495], ["O", "8d", 0.0075, 0.6014, 0.7441], ["O", "8d", 0.2244, 0.6894, 0.9153], ["O", "8d", 0.241, 0.5291, 0.0796]]}}, "notes_on_the_results": {"notes": ["Through its 8 O, La1 shares faces with 3 La and 3 Zn, edges with 2 Zn, and corners with 9 La and 3 Zn. Through its 8 O, La2 shares faces with 3 La and 3 Zn, edges with 2 La and 1 Zn, and corners with 10 La and 1 Zn. Through its 4 O, Zn1 shares edges with 2 La, and corners with 6 La and 4 Zn (Zn–O–Zn 122 to 140°). Through its 6 O, Zn2 shares faces with 6 La, edges with 2 La, and corners with 1 La and 5 Zn (Zn–O–Zn 140 to 167°).", "No moments survive from a start with parallel spins.", "The band gap is direct, at Γ."]}, "run_times": {"relaxation_and_ground_state": ["The learned potential PET-MAD, first guess at the structure, which DFT may not use (64 atoms): 16 s on 4 vCPUs (Intel Xeon).", "r²SCAN single point, 2 runs (64 atoms): 1.9 min (48 k-points) and 6.8 min (18 k-points, spin-polarised) on 4 vCPUs.", "r²SCAN relaxation (64 atoms, 18 k-points, 6 steps): 5 s on one H100 GPU.", "r²SCAN single point with band energies (64 atoms, 18 k-points, bands at 45 k-points): 60 s on 16 vCPUs (Intel Xeon).", "r²SCAN single point with band energies (64 atoms, 18 k-points, bands at 8 k-points): 58 s on 4 vCPUs (AMD EPYC 9R45).", "Together these used 56 vCPU-minutes and 5 s of an H100."]}}